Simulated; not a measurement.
{"formula": "AgAlGeSe4", "space_group": "I-4", "property": "dielectric response", "method": {"name": "r²SCAN perturbation theory for the field, and r²SCAN+rVV10 finite displacements for the vibrations, at 0 K", "program": "dft", "known_error": "In our tests against measurements, in r²SCAN, electronic permittivities over 5, in transition metals' compounds, were typically 16% too high (12 crystals), and static ones under 20 in those compounds were 13% off (10, mostly measured at room temperature)."}, "notes": ["The indices and the reflectance, at normal incidence, hold well below the gap and above the vibrations, and the polarisability is by Clausius and Mossotti's relation. A single permittivity is a mean over directions, and the single index and the reflectance follow from the mean electronic permittivity. The principal indices are listed lowest first, and the birefringence is their spread.", "Tensors have x along a and y in the plane of a and b, and a Born tensor is that of the atom at its site's listed position, with a row for each direction of the field.", "The listed frequencies are harmonic, at Γ and transverse, with each degenerate set given once. Stability away from Γ wasn't calculated.", "The static permittivity is for a cell that keeps its shape, so it leaves out any part from a piezoelectric strain.", "The remaining notes are on the crystal's structure and ground state.", "r²SCAN+rVV10 puts Cu's and Ag's filled d levels too high, so such a compound's gap is typically 0.6 to 1.1 eV too narrow, and can close."], "values": {"static_permittivity": 8.97, "electronic_permittivity": 6.6, "ionic_permittivity": 2.37, "refractive_index": 2.57, "principal_refractive_indices": [2.558, 2.558, 2.591], "birefringence": 0.032, "reflectance_below_the_gap": 0.193, "electronic_polarisability_Å3_per_formula_unit": 27.7, "static_permittivity_tensor": [[8.86, 0, 0], [0, 8.86, 0], [0, 0, 9.17]], "electronic_permittivity_tensor": [[6.55, 0, 0], [0, 6.55, 0], [0, 0, 6.71]], "born_charges_e": [{"site": "Ag", "mean": 1.03, "tensor": [[1.14, -0.02, 0], [0.02, 1.14, 0], [0, 0, 0.81]]}, {"site": "Al", "mean": 2.59, "tensor": [[2.56, -0.97, 0], [0.97, 2.56, 0], [0, 0, 2.65]]}, {"site": "Ge", "mean": 2.78, "tensor": [[2.69, 0.22, 0], [-0.22, 2.69, 0], [0, 0, 2.97]]}, {"site": "Se", "mean": -1.6, "tensor": [[-1.3, 0.07, 0.02], [-0.32, -1.9, 0.71], [-0.14, 0.73, -1.61]]}], "infrared_active_frequencies_cm-1": [47, 71, 113, 126, 154, 175, 244, 276, 352, 355], "permittivity_that_each_adds": [0.42, 0.0, 0.02, 0.22, 0.19, 0.06, 0.33, 0.44, 0.49, 0.2], "other_optical_frequencies_cm-1": [128, 179, 212], "highest_polar_longitudinal_frequency_cm-1": 374}, "structure": {"cell": {"a": 5.898, "c": 10.236}, "sites": [["Ag", "2a", 0, 0, 0], ["Al", "2b", 0, 0, 0.5], ["Ge", "2c", 0, 0.5, 0.25], ["Se", "8g", 0.2313, 0.2355, 0.3632]], "relaxed_in": "r²SCAN+rVV10", "starting_structure": "a calculated one from the Alexandria database"}, "ground_state": {"method": "r²SCAN+rVV10", "program": "dft", "energy_above_hull_meV_per_atom": 3, "magnetic_order": "none"}, "notes_on_the_results": {"notes": ["Of the 2.37 that the ions add to the mean permittivity, 0.49 comes from the vibration at 352 cm⁻¹ (kinetic energy 80% Al and 18% Se), 0.44 from that at 276 cm⁻¹ (58% Ge and 41% Se) and 0.42 from that at 47 cm⁻¹ (49% Se and 43% Ag). The polar vibrations' mean frequency, weighted by what each adds and taken over inverse squares, is 101 cm⁻¹.", "The lowest optical vibration's kinetic energy is 49% Se and 43% Ag, and the highest one's 80% Al and 18% Se."]}, "run_times": {"this_property": ["r²SCAN+rVV10 finite-difference Γ-point phonons with their ground state (7 atoms, 5×5×5 k-mesh): 1.7 min on 16 vCPUs (Intel Xeon).", "r²SCAN DFPT permittivity and Born charges with their ground state (7 atoms, 5×5×5 k-mesh, further k-points of its own for the field's response): 27 s on 16 vCPUs (Intel Xeon).", "Together these used 35 vCPU-minutes."]}}